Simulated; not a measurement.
{"formula": "Ag2In2Te3S", "space_group": "C2", "property": "point defect", "of": {"defect": "S vacancy"}, "method": {"name": "HSE06 supercell at one k-point, with the atoms held where r²SCAN+rVV10 left them after a search in PBEsol, and corrected for its size", "program": "VASP 6.6.1, with our DFT code for the band gap and the permittivities, and pydefect 0.10.1 for the correction", "known_error": "Seven anion vacancies' levels were 0.5 eV from measured ones on average."}, "notes": ["Charges from +2 to −2 were calculated, in a supercell of 48 atoms whose images lie 11.8 Å apart. There, at one mean-value k-point, away from Γ, VASP relaxed 14 defect structures with PBEsol, and then, with r²SCAN+rVV10, the best at each charge that the defect held. A relaxation stops, often at its first step in the second functional, once it is predicted to gain under 4 meV more in the first or 8 meV in the second, and that gain is counted. One that runs out of steps may have up to 50 meV left. The size correction (after Kumagai and Oba) uses a static permittivity of 11.6 to 12.4 by axis.", "Only the nearest neighbours are listed, so longer bonds may be left out.", "The remaining notes are on the crystal's structure and ground state.", "r²SCAN+rVV10 puts Cu's and Ag's filled d levels too high, so such a compound's gap is typically 0.6 to 1.1 eV too narrow, and can close.", "With spin–orbit coupling a gap in r²SCAN+rVV10 is usually too narrow, so it needn't be nearer the real one than the gap without."], "caution": "Some of these results are doubtful; see the notes after them.", "values": {"host_band_gap_eV": 1.06, "stable_charges": [2, 0, -1], "further_charges_may_be_stable": true, "transition_levels": [{"charges": "+2/0", "above_valence_band_eV": 0.18, "below_conduction_band_eV": 0.89}, {"charges": "0/-1", "above_valence_band_eV": 1.0, "below_conduction_band_eV": 0.07}]}, "structure": {"cell": {"a": 13.753, "b": 6.366, "c": 6.272, "beta": 116.12}, "sites": [["Ag", "4c", 0.1113, 0, 0.8247], ["In", "4c", 0.1216, 0.4691, 0.3816], ["Te", "2a", 0, 0.735, 0], ["Te", "4c", 0.248, 0.2225, 0.2353], ["S", "2b", 0, 0.2532, 0.5]], "relaxed_in": "r²SCAN+rVV10", "starting_structure": "a calculated one, made by putting other elements into a structure from the Materials Project or the Crystallography Open Database and relaxing it with the learned potential PET-OMat"}, "ground_state": {"method": "r²SCAN+rVV10", "program": "our DFT code", "energy_above_hull_meV_per_atom": 22, "magnetic_order": "none"}, "notes_on_the_results": {"notes": ["VASP then ran HSE06 on four of the defect's structures and on the perfect cell, with the atoms held. Those are the states that were stable in r²SCAN or might become so, and the hybrid hasn't tested any other charge. The valence-band top is the perfect cell's highest level, moved by r²SCAN's step from its k-point to the true top, and the gap of 1.1 eV is HSE06's by our DFT code. These values leave out spin–orbit coupling, which narrows the ground state's gap by 0.11 eV.", "As the Fermi level rises through the gap, the defect's charge goes from +2 to 0, then −1. (+2/0) lies 0.18 eV above the valence-band top and 0.89 eV below the conduction-band bottom. It takes more than one electron at once, and there the charge +1 lies at most 0.18 eV higher (which is what a free hole adds to the charge of 0), so the size of any negative U isn't known. (0/−1) lies 1.00 eV above the valence-band top and 0.07 eV below the conduction-band bottom.", "Counting from the valence-band top, the study from r²SCAN+rVV10's energies, in the same gap, has (0/−1) at 1.01 eV.", "At a charge of +2, one In atom nearby moves 1.2 Å away from the site, and then has 3 Te at 2.67 to 2.76 Å and 1 Ag at 3.03 Å, while one other In atom moves 1.2 Å away from the site. At a charge of 0, its 2 nearest Ag (at first 2.52 Å away) move about 0.75 Å inwards, and its 2 nearest In (at first 2.52 Å away) move about 0.55 Å inwards. At a charge of −1, with one unpaired electron and 56% of the atoms' spin on two In and two Te, its 2 nearest Ag (at first 2.52 Å away) move about 0.75 Å inwards, and its 2 nearest In (at first 2.52 Å away) move about 0.5 Å inwards.", "That near the valence-band top, and at so high a charge, (+2/0) may not lie in the gap at all, given the error of the correction for the cell's size.", "The level (0/−1) lies so near the conduction-band bottom that the charge −1 may not be stable."]}, "run_times": {"this_property": ["Our DFT code, r²SCAN single point, 2 runs (8 atoms): 9 s (36 k-points) and 50 s (147 k-points) on 4 vCPUs.", "Our DFT code, r²SCAN single point with band energies, 3 runs (8 atoms): from 18 s (96 k-points, bands at 5 k-points) to 88 s (96 k-points, bands at 141 k-points) on 4 vCPUs, summing to 2.1 min.", "Our DFT code, HSE06 single point with band energies (8 atoms, 60 k-points, bands at 1 k-point): 2.1 min on 16 vCPUs (AMD EPYC).", "Our DFT code, HSE06 single point (8 atoms, 60 k-points): 2.0 min on 16 vCPUs (AMD EPYC).", "Our DFT code, r²SCAN DFPT Γ-point phonons, permittivity and Born charges with their ground state (8 atoms, 147 k-points, further k-points of its own for the field's response): 9.1 min on 4 vCPUs (Intel Xeon 6975P-C).", "pydefect, finite-size charge corrections, 16 runs: 2 to 3 s each on 4 vCPUs, summing to 36 s.", "Its runs, timed or not, include those on the perfect crystal, and the semilocal search for the defect's structures."]}}